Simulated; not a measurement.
{"series": "Guests put into the same voids of amorphous Zr₄₁Si₁₁N₄₈, in which only the guest changes", "guest": "Ir", "host": "amorphous Zr₄₁Si₁₁N₄₈", "what": "One extra Ir atom, put in turn into each cell's roomiest void and the roomiest that lies 4.5 Å or more from that, and the lowest way that was found out of the place in which it comes to rest. That can be the site of a host atom, which it has pushed away. These are single hops, often uphill or with neighbours moving too, and not a path across the film.", "method": "Plane-wave PAW DFT in our DFT code, in neutral cells at the host's own lattice, with a Gaussian smearing of 0.1 eV and no vibrational terms. r²SCAN relaxed the atoms to about 0.025 eV/Å, and ran climbing-image elastic bands to 0.06, at the one k-point (¼, ¼, ¼) and without the program's default test that a top has only one unstable direction. Its energies are single points with a search for lower electronic states, on a shifted 2×2×2 mesh, with a smooth cutoff centred on 570 eV, and are extrapolated to no smearing. PBEsol and RPBE have the same structures, scaled to the host's volume in that functional, with no relaxation or search of their own, so a very low barrier can come out negative. They start from r²SCAN's state, or for a foreign guest from V to Ni afresh, with a moment on it.", "search": "The learned potential PET-MAD-S 1.6 let the guest fall, up to six times, to any lower state that it found within 2 Å or behind a barrier under 0.3 eV. It then pulled it in up to 16 directions until it rested in a well 2 Å or more away, and relaxed up to six of those paths. r²SCAN ran up to four of the lowest. From r²SCAN's start, another learned potential then made bands to up to 32 points around the guest, and r²SCAN ran up to three of the lowest. Where r²SCAN met a lower start, both searches proposed again from there, for up to six rounds in all. r²SCAN's lowest band from the last start that moves the guest 1.8 Å or more is given, with any that ends in a well preferred. In 1 of the voids a like guest's result pointed to a much lower path or site, so its path, or its whole structure with this guest in its place, was tried too, with more rounds from any lower start. ", "definitions": "The solution energy is the cell's with the guest, less the host's and that of an atom of the guest's element. Where the host relaxed to a lower state once the guest was taken out, that state is the reference (host_settled_by_eV). The barrier is the path's top over its start, and the top over the element is the sum of those two. Any settling of the glass along the path counts in its top and end. An element's reference is its crystal, relaxed in each functional: face-centred cubic Ir. A rate is (kT/h) exp(−barrier/kT), with that prefactor assumed, for a guest that is already at the start. It ignores the hop back, and so is no rate of diffusion. Neighbours lie within 0.45 Å of the sum of the two covalent radii. Charges and volumes are Bader's, and are null where the program warned of unstable basins at or beside the guest, and for Be, whose charges proved erratic. Moments are Hirshfeld's, and in a host that is otherwise no magnet a small one on the cell alone may be an artefact. atoms_near lists those within 3.6 Å of the guest, by their x, y and z from it in Å. band is at the one k-point, and gives each image's distance of the guest from its start in Å, and its energy in eV. Of the other bands, an unfinished one was usually stopped as too high, so its top is no saddle, and one to no well ends under 0.05 eV below its top. band's_warnings are the program's own codes. estimated_change_at_a_relaxed_volume_eV comes from the pressures and the bulk modulus, and isn't included in any value.", "lab_check": "This missed its check. It rests on three loose measurements of Cu's activation energy, with a mark of 25% on average. The last probably includes the energy of solution, and our mean top over the element is 58% under it. We found no value that we could use for amorphous Ta–N, Ta–Si–N, Ti–Si–N, W–N or a carbide. In 32 scored cases in metallic glasses the same barrier was on average 53% off, and too low in all. So these single hops' barriers and rates shouldn't be taken for those of long-range diffusion. No solution energy was checked.", "known_errors": "Sites differ, so in nitrides and carbides a case's mean solution energy has a standard error of about 0.24 eV (34% of its typical size), and its mean barrier one of 0.23 eV (18%). In other hosts those are 0.16 eV (26%) and 0.18 eV (16%). A missed path leaves a barrier too high, and a missed site leaves a solution energy too high and usually its barrier too low. A settling of the glass that no run exposed counts as binding, and leaves a solution energy too low. The later rounds of the search lowered the first round's top by over 0.1 eV in 161 of 791 voids. In 5% of hops the motion across the top is chiefly the host's, so the barrier of the guest's own step may differ. In 15 cases, a search twice as hard from another seed moved 90 solution energies by a mean of 0.24 eV (31% of their mean size): 22 down and 14 up by over 0.1 eV, and at worst by 2.0. It moved 88 barriers by a mean of 0.29 eV (22% of their mean size): 22 down and 24 up by over 0.1 eV, and at worst by 2.5. It moved those 15 cases' mean barriers by a mean of 0.16 eV (12% of their mean size). Going from the one k-point to the mesh moved 1309 barriers of voids and vacancies by a mean of 0.05 eV (5% of their mean size), and a 3×3×3 mesh then moved 16 voids' barriers by a mean of 0.02 eV (1% of their mean size). VASP's r²SCAN, on the same structures, differed from 23 barriers by a mean of 0.005 eV (0.5% of their mean size). The test of a top's order left 13 voids' barriers unchanged, 12 of them in metallic glasses. Three more, in trial cells of nitrides, gave no comparison, as the repeat found a lower start. No larger cell was tried.", "the_host": {"cells": "3 periodic cells with no surface, chosen from four or five for a low energy and no strong Bragg peak, though so small a cell can be partly ordered or demixed. Learned potentials quenched them from the melt (NEP89, under 1 GPa, at about 100 and 500 K/ps; PET-MAD-S 1.6 at about 200 K/ps), with springs to keep hot anions from pairing. The learned PET-MAD-S 1.6 annealed each briefly and kept whichever of 430 or more local disturbances, swaps of unlike atoms among them, lowered it, and r²SCAN relaxed it to about zero stress. Such a glass can still settle further, and a deposited film can be more porous, less pure or crystalline.", "atoms_in_a_cell": {"N": 54, "Si": 12, "Zr": 46}, "in_r²SCAN_without_spin": {"density_g_cm3": 5.44, "one_cell's_rough_bulk_modulus_GPa": 140, "states_at_the_Fermi_level_per_eV_and_atom": 0.15}}, "over_the_voids": {"solution_energy_eV": {"count": 6, "mean": {"r²SCAN": -0.21, "PBEsol": -0.13, "RPBE": 0.01}, "r²SCAN's_range": [-1.53, 0.94], "r²SCAN's_standard_error": 0.36, "methods'_agreement_beyond_0.05_eV": {"on_each_member's_sign": {"agree": 4, "disagree": 1, "too_close_to_tell": 1}, "on_each_pair's_order": {"agree": 14, "disagree": 0, "too_close_to_tell": 1}}}, "barrier_eV": {"count": 6, "mean": {"r²SCAN": 1.32, "PBEsol": 1.26, "RPBE": 1.23}, "r²SCAN's_range": [0.35, 2.23], "r²SCAN's_standard_error": 0.27, "methods'_agreement_beyond_0.05_eV": {"on_each_member's_sign": {"agree": 6, "disagree": 0}, "on_each_pair's_order": {"agree": 14, "disagree": 0, "too_close_to_tell": 1}}}, "top_over_the_element_eV": {"count": 6, "mean": {"r²SCAN": 1.11, "PBEsol": 1.13, "RPBE": 1.24}, "r²SCAN's_range": [0.26, 2.39], "r²SCAN's_standard_error": 0.3, "methods'_agreement_beyond_0.05_eV": {"on_each_member's_sign": {"agree": 6, "disagree": 0}, "on_each_pair's_order": {"agree": 14, "disagree": 1}}}}, "voids": [{"cell": 1, "solution_energy_eV": {"r²SCAN": 0.94, "PBEsol": 0.83, "RPBE": 1.12}, "barrier_eV": {"r²SCAN": 1.45, "PBEsol": 1.5, "RPBE": 1.46}, "top_over_the_element_eV": {"r²SCAN": 2.39, "PBEsol": 2.33, "RPBE": 2.59}, "end_over_start_eV": {"r²SCAN": 0.06, "PBEsol": -0.15, "RPBE": -0.17}, "log10_of_the_hop's_rate_per_s": {"100 °C": {"r²SCAN": -6.7, "PBEsol": -7.4, "RPBE": -6.9, "spread": 0.7}, "400 °C": {"r²SCAN": 2.3, "PBEsol": 1.9, "RPBE": 2.2, "spread": 0.4}}, "in_r²SCAN": {"start's_distance_from_the_void_Å": 0.4, "at_the_start": {"neighbours": {"N": {"count": 3, "shortest_Å": 2.1, "mean_Å": 2.17}, "Zr": {"count": 7, "shortest_Å": 2.73, "mean_Å": 2.91}}, "charge_e": -0.48, "volume_Å³": 22.1, "moment_μB": 0.0, "atoms_near": "N -1.50 1.25 0.77; N 1.30 -1.44 -0.82; N 0.44 -1.32 1.84; Zr -0.30 -2.70 0.30; Zr -1.89 1.48 -1.35; Zr -1.27 -0.13 2.48; Zr -0.20 -1.26 -2.60; Zr 2.50 0.22 -1.48; N -2.27 -1.74 0.81; Zr 2.46 -1.10 1.47; Zr -0.19 2.98 1.14; N -2.15 -0.32 -2.46; N -0.65 3.31 -1.01; N -1.30 -2.85 -1.60"}, "host_atoms_displaced_over_1_Å_at_the_start": {}, "rise_in_the_cell's_pressure_on_insertion_GPa": 0.36, "estimated_change_at_a_relaxed_volume_eV": {"solution_energy": 0.0, "barrier": 0.0}, "at_the_top": {"neighbours": {"N": {"count": 3, "shortest_Å": 2.15, "mean_Å": 2.33}, "Zr": {"count": 6, "shortest_Å": 2.67, "mean_Å": 2.89}}, "charge_e": -0.86, "volume_Å³": 24.7, "moment_μB": 0.0}, "moving_most_across_the_top": "the guest", "at_the_end": {"neighbours": {"N": {"count": 2, "shortest_Å": 2.04, "mean_Å": 2.08}, "Si": {"count": 1, "shortest_Å": 2.29, "mean_Å": 2.29}, "Zr": {"count": 7, "shortest_Å": 2.68, "mean_Å": 3.04}}, "charge_e": -1.05, "volume_Å³": 23.7, "moment_μB": 0.0}, "jump_Å": 3.45, "neighbours_left_behind": 7, "other_atoms_that_moved_over_1_Å": [], "band": [[0.0, 0.0], [0.1, 0.37], [0.9, 1.49], [1.7, 1.12], [2.2, 0.74], [2.3, 0.64], [2.4, 0.46], [2.7, 0.86], [3.3, 0.19], [3.4, 0.11], [3.5, 0.03]], "other_bands'_tops_eV": ["1.49", "1.49", "1.74 (unfinished)", "1.78 (unfinished)"], "moved_with_spin": false, "rise_in_the_cell's_pressure_from_start_to_top_GPa": -0.14}}, {"cell": 1, "solution_energy_eV": {"r²SCAN": 0.03, "PBEsol": 0.17, "RPBE": 0.23}, "end_over_start_eV": {"PBEsol": 0.47, "RPBE": 0.36}, "log10_of_the_hop's_rate_per_s": {"100 °C": {"r²SCAN": -1.6, "PBEsol": 0.6, "RPBE": 0.0, "spread": 2.2}, "400 °C": {"r²SCAN": 5.1, "PBEsol": 6.3, "RPBE": 6.0, "spread": 1.2}}, "in_r²SCAN": {"start's_distance_from_the_void_Å": 3.2, "at_the_start": {"neighbours": {"N": {"count": 1, "shortest_Å": 2.06, "mean_Å": 2.06}, "Si": {"count": 1, "shortest_Å": 2.2, "mean_Å": 2.2}, "Zr": {"count": 6, "shortest_Å": 2.61, "mean_Å": 2.94}}, "charge_e": -1.92, "volume_Å³": 28.7, "moment_μB": 0.0, "atoms_near": "N 1.36 1.41 -0.65; Si -1.98 -0.87 0.35; Zr 0.69 -2.50 0.35; Zr 1.53 -0.25 -2.13; Zr -0.30 2.69 0.04; Zr 2.37 1.41 1.31; N 0.55 2.58 1.85; Zr -0.13 0.96 3.17; Zr -1.71 -1.88 -2.13; N 2.41 -1.94 -1.41; N -2.46 2.60 0.31"}, "host_atoms_displaced_over_1_Å_at_the_start": {}, "rise_in_the_cell's_pressure_on_insertion_GPa": 0.85, "estimated_change_at_a_relaxed_volume_eV": {"solution_energy": -0.02, "barrier": -0.01}, "at_the_top": {"neighbours": {"N": {"count": 2, "shortest_Å": 2.1, "mean_Å": 2.33}, "Si": {"count": 2, "shortest_Å": 2.36, "mean_Å": 2.44}, "Zr": {"count": 5, "shortest_Å": 2.67, "mean_Å": 2.84}}, "charge_e": -1.6, "volume_Å³": 25.9, "moment_μB": 0.0, "cell's_moment_μB": 0.6, "atoms_near": "N -1.64 0.20 -1.29; Si -0.46 -1.02 2.08; Si -0.06 -0.65 -2.44; N 1.06 -1.68 -1.60; Zr 2.61 -0.50 -0.22; Zr 0.79 1.90 1.73; Zr -2.32 1.38 0.45; Zr -0.65 -2.63 -0.42; N 2.67 0.87 1.40; Zr -1.26 1.92 -2.44; N -1.41 2.27 2.19; N 0.14 0.66 -3.51"}, "moving_most_across_the_top": "N, 2.1 Å from the guest", "at_the_end": {"neighbours": {"N": {"count": 1, "shortest_Å": 2.33, "mean_Å": 2.33}, "Si": {"count": 2, "shortest_Å": 2.39, "mean_Å": 2.44}, "Zr": {"count": 5, "shortest_Å": 2.75, "mean_Å": 2.8}}, "charge_e": -1.77, "volume_Å³": 26.5, "moment_μB": 0.0}, "jump_Å": 2.55, "neighbours_left_behind": 4, "other_atoms_that_moved_over_1_Å": ["N 1.2"], "band": [[0.0, 0.0], [0.3, 0.18], [0.8, 0.57], [1.2, 0.89], [1.6, 0.77], [1.9, 0.57], [1.9, 0.84], [2.0, 0.98], [2.2, 1.1], [2.5, 0.52], [2.5, 0.44]], "other_bands'_tops_eV": ["1.10", "1.23", "1.48", "1.48 (unfinished)", "1.55 (unfinished)"], "moved_with_spin": false, "rise_in_the_cell's_pressure_from_start_to_top_GPa": 0.16}}, {"cell": 2, "solution_energy_eV": {"r²SCAN": -0.86, "PBEsol": -0.82, "RPBE": -0.63}, "barrier_eV": {"r²SCAN": 2.23, "PBEsol": 2.05, "RPBE": 2.03}, "top_over_the_element_eV": {"r²SCAN": 1.37, "PBEsol": 1.23, "RPBE": 1.4}, "end_over_start_eV": {"r²SCAN": 1.27, "PBEsol": 1.22, "RPBE": 1.29}, "log10_of_the_hop's_rate_per_s": {"100 °C": {"r²SCAN": -17.3, "PBEsol": -14.7, "RPBE": -14.5, "spread": 2.8}, "400 °C": {"r²SCAN": -3.6, "PBEsol": -2.2, "RPBE": -2.1, "spread": 1.5}}, "in_r²SCAN": {"start's_distance_from_the_void_Å": 1.2, "at_the_start": {"neighbours": {"N": {"count": 1, "shortest_Å": 2.15, "mean_Å": 2.15}, "Si": {"count": 2, "shortest_Å": 2.32, "mean_Å": 2.32}, "Zr": {"count": 6, "shortest_Å": 2.75, "mean_Å": 3.03}}, "charge_e": -1.57, "volume_Å³": 25.4, "moment_μB": 0.0, "cell's_moment_μB": 0.7, "atoms_near": "N -2.06 -0.26 -0.57; Si 0.66 2.20 0.30; Si 1.69 -1.58 0.27; Zr -1.03 0.97 -2.36; Zr 2.10 0.16 -1.83; Zr -2.38 1.54 0.58; N 0.14 -0.75 -3.05; Zr -2.35 -2.10 0.62; Zr 0.29 -2.66 -1.87; Zr 2.78 0.78 1.55; N -1.54 -1.46 2.61; N -1.00 -3.34 -0.48"}, "host_atoms_displaced_over_1_Å_at_the_start": {}, "rise_in_the_cell's_pressure_on_insertion_GPa": 0.33, "estimated_change_at_a_relaxed_volume_eV": {"solution_energy": 0.0, "barrier": 0.0}, "at_the_top": {"neighbours": {"N": {"count": 1, "shortest_Å": 2.19, "mean_Å": 2.19}, "Si": {"count": 2, "shortest_Å": 2.29, "mean_Å": 2.45}, "Zr": {"count": 5, "shortest_Å": 2.67, "mean_Å": 3.09}}, "charge_e": -1.45, "volume_Å³": 27.1, "moment_μB": 0.0, "atoms_near": "N 1.23 -0.24 1.79; Si -1.34 0.57 -1.77; Si -0.55 -2.44 -0.72; Zr -1.88 1.66 0.91; Zr 1.92 -1.87 0.31; Zr 1.17 2.01 1.89; N -2.44 0.11 2.13; N 3.29 0.04 -0.05; Si 0.91 -1.48 2.98; N -1.09 2.20 -2.45; Zr 0.29 -1.45 -3.18; N 1.88 2.97 0.07; Zr 0.32 3.32 -1.27"}, "moving_most_across_the_top": "Si, 3.9 Å from the guest", "at_the_end": {"neighbours": {"N": {"count": 3, "shortest_Å": 2.2, "mean_Å": 2.3}, "Si": {"count": 1, "shortest_Å": 2.39, "mean_Å": 2.39}, "Zr": {"count": 6, "shortest_Å": 2.62, "mean_Å": 2.92}}, "charge_e": -1.09, "volume_Å³": 23.4, "moment_μB": 0.0, "cell's_moment_μB": 0.7}, "jump_Å": 3.98, "neighbours_left_behind": 7, "other_atoms_that_moved_over_1_Å": ["Zr 1.0"], "band": [[0.0, 0.0], [0.3, 0.05], [0.8, 0.6], [0.9, 1.11], [1.4, 1.12], [1.7, 1.27], [2.3, 1.79], [3.0, 1.99], [2.9, 2.19], [3.4, 2.03], [4.0, 1.29]], "other_bands'_tops_eV": ["2.40", "2.43", "2.34 (unfinished)", "2.40 (unfinished)", "2.70 (unfinished)"], "moved_with_spin": false, "rise_in_the_cell's_pressure_from_start_to_top_GPa": -0.03}}, {"cell": 2, "solution_energy_eV": {"r²SCAN": -0.18, "PBEsol": 0.21, "RPBE": 0.16}, "barrier_eV": {"r²SCAN": 0.99, "PBEsol": 0.94, "RPBE": 0.95}, "top_over_the_element_eV": {"r²SCAN": 0.82, "PBEsol": 1.15, "RPBE": 1.11}, "end_over_start_eV": {"r²SCAN": 0.67, "PBEsol": 0.44, "RPBE": 0.55}, "log10_of_the_hop's_rate_per_s": {"100 °C": {"r²SCAN": -0.5, "PBEsol": 0.1, "RPBE": 0.0, "spread": 0.6}, "400 °C": {"r²SCAN": 5.7, "PBEsol": 6.1, "RPBE": 6.0, "spread": 0.4}}, "in_r²SCAN": {"start's_distance_from_the_void_Å": 0.1, "at_the_start": {"neighbours": {"Si": {"count": 3, "shortest_Å": 2.31, "mean_Å": 2.4}, "Zr": {"count": 3, "shortest_Å": 2.73, "mean_Å": 2.82}}, "charge_e": -1.69, "volume_Å³": 26.3, "moment_μB": 0.0, "atoms_near": "Si -0.90 0.11 -2.13; Si -0.38 2.32 -0.61; Si -0.74 -1.32 1.92; Zr -1.60 1.26 1.82; Zr 2.64 0.78 0.34; Zr 1.69 -2.29 0.82; N 2.26 -0.50 1.90; N -1.32 1.86 -2.09; N 2.58 -1.41 -0.98; N -1.67 2.83 0.50; N -2.28 -1.01 -2.22; N 0.18 1.76 3.04; N -3.48 0.35 0.54"}, "host_atoms_displaced_over_1_Å_at_the_start": {"N": 1}, "rise_in_the_cell's_pressure_on_insertion_GPa": 0.59, "estimated_change_at_a_relaxed_volume_eV": {"solution_energy": -0.01, "barrier": 0.0}, "at_the_top": {"neighbours": {"N": {"count": 1, "shortest_Å": 2.25, "mean_Å": 2.25}, "Si": {"count": 2, "shortest_Å": 2.26, "mean_Å": 2.33}, "Zr": {"count": 4, "shortest_Å": 2.65, "mean_Å": 3.04}}, "charge_e": -1.51, "volume_Å³": 28.3, "moment_μB": 0.0, "cell's_moment_μB": 0.5, "atoms_near": "N 1.56 -1.61 0.24; Si -1.93 -0.11 -1.16; Si -1.30 1.99 0.38; Zr 1.89 0.59 1.76; N 2.24 1.42 -0.37; Zr 2.37 -0.59 -1.49; N -2.42 1.61 -1.01; Zr 0.68 -2.38 2.06; Zr 0.64 -3.16 -1.10; N 1.32 -0.72 3.19; N -3.19 -1.33 -0.99"}, "moving_most_across_the_top": "the guest", "at_the_end": {"neighbours": {"N": {"count": 1, "shortest_Å": 2.35, "mean_Å": 2.35}, "Si": {"count": 3, "shortest_Å": 2.32, "mean_Å": 2.43}, "Zr": {"count": 4, "shortest_Å": 2.68, "mean_Å": 2.82}}, "charge_e": -1.48, "volume_Å³": 22.8, "moment_μB": 0.0}, "jump_Å": 3.34, "neighbours_left_behind": 5, "other_atoms_that_moved_over_1_Å": [], "band": [[0.0, 0.0], [0.3, 0.33], [1.1, 0.79], [1.6, 1.0], [2.0, 0.63], [2.4, 0.61], [2.9, 0.82], [3.2, 0.81], [3.3, 0.69]], "band's_warnings": ["neb_end_point"], "other_bands'_tops_eV": ["1.00", "1.00", "2.09 (unfinished)"], "moved_with_spin": false, "rise_in_the_cell's_pressure_from_start_to_top_GPa": 0.11}}, {"cell": 3, "took_the_site_of_a_host_atom": "Si", "solution_energy_eV": {"r²SCAN": -1.53, "PBEsol": -1.54, "RPBE": -1.34}, "barrier_eV": {"r²SCAN": 1.8, "PBEsol": 1.83, "RPBE": 1.66}, "top_over_the_element_eV": {"r²SCAN": 0.26, "PBEsol": 0.29, "RPBE": 0.32}, "end_over_start_eV": {"r²SCAN": 1.47, "PBEsol": 1.5, "RPBE": 1.45}, "log10_of_the_hop's_rate_per_s": {"100 °C": {"r²SCAN": -11.4, "PBEsol": -11.8, "RPBE": -9.6, "spread": 2.2}, "400 °C": {"r²SCAN": -0.3, "PBEsol": -0.5, "RPBE": 0.7, "spread": 1.2}}, "in_r²SCAN": {"start's_distance_from_the_void_Å": 3.9, "at_the_start": {"neighbours": {"Si": {"count": 4, "shortest_Å": 2.32, "mean_Å": 2.45}, "Zr": {"count": 5, "shortest_Å": 2.71, "mean_Å": 3.02}}, "charge_e": -2.37, "volume_Å³": 26.9, "moment_μB": 0.0, "cell's_moment_μB": 0.7, "atoms_near": "Si 0.85 -2.14 0.29; Si 1.29 1.51 -1.26; Si -0.89 1.08 -2.12; Si -0.48 2.56 0.06; Zr -2.19 -1.48 -0.60; Zr -1.20 -0.68 2.41; Zr 1.21 1.63 2.18; Zr 1.57 -1.31 -2.35; N 0.60 0.03 3.37; N 0.98 -3.09 -1.16; Zr 3.52 0.26 -0.03; N 0.59 -2.95 1.86; N 2.52 0.85 -2.35"}, "host_atoms_displaced_over_1_Å_at_the_start": {"Si": 2}, "rise_in_the_cell's_pressure_on_insertion_GPa": 1.01, "estimated_change_at_a_relaxed_volume_eV": {"solution_energy": -0.03, "barrier": -0.05}, "at_the_top": {"neighbours": {"N": {"count": 1, "shortest_Å": 2.32, "mean_Å": 2.32}, "Si": {"count": 2, "shortest_Å": 2.27, "mean_Å": 2.29}, "Zr": {"count": 6, "shortest_Å": 2.71, "mean_Å": 2.95}}, "charge_e": -2.17, "volume_Å³": 27.3, "moment_μB": 0.0, "atoms_near": "Si -0.89 -2.09 0.17; Si -0.15 1.48 -1.77; N 1.73 0.48 1.47; Zr 2.55 0.74 -0.58; Zr 0.26 -1.27 -2.42; Zr -0.01 1.97 1.97; Zr 0.68 -1.13 2.51; Zr -2.44 -0.56 1.98; Si -1.26 2.91 -0.35; N -0.36 -2.93 -1.28; N -0.63 0.36 3.14; N -0.73 -2.80 1.80; N 1.43 1.80 -2.54; Zr -3.07 -0.93 -1.21"}, "moving_most_across_the_top": "the guest", "at_the_end": {"neighbours": {"N": {"count": 1, "shortest_Å": 2.17, "mean_Å": 2.17}, "Si": {"count": 2, "shortest_Å": 2.33, "mean_Å": 2.37}, "Zr": {"count": 6, "shortest_Å": 2.57, "mean_Å": 2.96}}, "charge_e": -1.92, "volume_Å³": 26.3, "moment_μB": 0.0, "cell's_moment_μB": 0.5}, "jump_Å": 2.43, "neighbours_left_behind": 4, "other_atoms_that_moved_over_1_Å": ["N 1.1"], "band": [[0.0, 0.0], [0.0, 0.08], [0.0, 0.15], [0.1, 0.36], [0.3, 0.74], [0.7, 1.31], [1.3, 1.79], [1.7, 1.61], [1.9, 1.59], [2.2, 1.52], [2.4, 1.46]], "other_bands'_tops_eV": ["1.79", "1.79", "1.79", "1.90", "2.19 (unfinished)", "2.23 (unfinished)"], "moved_with_spin": false, "rise_in_the_cell's_pressure_from_start_to_top_GPa": 0.52}}, {"cell": 3, "solution_energy_eV": {"r²SCAN": 0.35, "PBEsol": 0.35, "RPBE": 0.5}, "barrier_eV": {"r²SCAN": 0.35, "PBEsol": 0.35, "RPBE": 0.33}, "top_over_the_element_eV": {"r²SCAN": 0.7, "PBEsol": 0.7, "RPBE": 0.82}, "end_over_start_eV": {"r²SCAN": -0.34, "PBEsol": -0.49, "RPBE": -0.25}, "log10_of_the_hop's_rate_per_s": {"100 °C": {"r²SCAN": 8.2, "PBEsol": 8.1, "RPBE": 8.5, "spread": 0.4}, "400 °C": {"r²SCAN": 10.5, "PBEsol": 10.5, "RPBE": 10.7, "spread": 0.2}}, "host_settled_by_eV": {"r²SCAN": 0.09}, "in_r²SCAN": {"start's_distance_from_the_void_Å": 0.4, "at_the_start": {"neighbours": {"N": {"count": 1, "shortest_Å": 2.21, "mean_Å": 2.21}, "Si": {"count": 1, "shortest_Å": 2.39, "mean_Å": 2.39}, "Zr": {"count": 8, "shortest_Å": 2.62, "mean_Å": 3.05}}, "charge_e": -1.27, "volume_Å³": 24.5, "moment_μB": 0.0}, "host_atoms_displaced_over_1_Å_at_the_start": {"N": 1}, "rise_in_the_cell's_pressure_on_insertion_GPa": 0.48, "estimated_change_at_a_relaxed_volume_eV": {"solution_energy": -0.02, "barrier": 0.01}, "at_the_top": {"neighbours": {"Si": {"count": 1, "shortest_Å": 2.32, "mean_Å": 2.32}, "Zr": {"count": 7, "shortest_Å": 2.56, "mean_Å": 3.06}}, "charge_e": -1.67, "volume_Å³": 26.9, "moment_μB": 0.0, "atoms_near": "Si 0.03 -1.33 1.90; Zr -2.48 -0.62 0.18; Zr 2.45 -0.08 1.39; N 2.68 -1.15 -0.44; N -0.45 2.33 -1.82; N -2.25 -0.82 -1.92; Zr -0.73 -2.41 -1.79; N 2.50 1.81 0.47; Zr -1.41 1.54 2.34; Zr -0.47 0.45 -3.08; Zr 0.90 3.01 -0.40; N -0.76 3.07 0.96; N 1.69 0.53 -2.95; Zr 3.04 0.81 -1.50"}, "moving_most_across_the_top": "the guest", "at_the_end": {"neighbours": {"Si": {"count": 2, "shortest_Å": 2.38, "mean_Å": 2.42}, "Zr": {"count": 6, "shortest_Å": 2.63, "mean_Å": 2.95}}, "charge_e": -2.29, "volume_Å³": 31.4, "moment_μB": 0.0}, "jump_Å": 2.71, "neighbours_left_behind": 6, "other_atoms_that_moved_over_1_Å": ["Si 2.8"], "band": [[0.0, 0.0], [0.1, 0.08], [0.7, 0.34], [1.2, 0.14], [1.4, 0.28], [1.6, 0.24], [2.0, 0.13], [2.6, -0.34], [2.7, -0.46], [2.7, -0.33], [2.7, -0.38]], "band's_warnings": ["neb_end_point"], "other_bands'_tops_eV": ["0.51", "0.51", "0.53", "0.53", "0.81", "0.84"], "moved_with_spin": false, "rise_in_the_cell's_pressure_from_start_to_top_GPa": -0.23}}], "run_times": ["a search for paths on the learned potential PET-MAD-S 1.6 (113 atoms): 2,816 s on 16 vCPUs (AMD EPYC).", "r²SCAN relaxations and elastic bands in our DFT code, for a guest in a void, 6 runs (113 atoms): 322 to 1,708 s each on 16 vCPUs (AMD EPYC).", "searches for saddles and their ends with a learned potential, and not DFT, 9 runs (113 atoms): 92 to 201 s each on one shared H100.", "r²SCAN relaxations and elastic bands in our DFT code, for a guest in a void, 10 runs (113 atoms): 49 to 114 s each on one H200.", "searches for lower electronic states, and single points in r²SCAN, PBEsol and RPBE, in our DFT code, 5 runs (113 atoms): 90 to 120 s each on one H200.", "a search for paths on the learned potential PET-MAD-S 1.6, 3 runs (113 atoms): 1,683 to 4,640 s each on 4 vCPUs (AMD EPYC, Intel Xeon).", "r²SCAN relaxations and elastic bands in our DFT code, for a guest in a void, 3 runs (113 atoms): 52 to 129 s each on one H100.", "searches for lower electronic states, and single points in r²SCAN, PBEsol and RPBE, in our DFT code, 2 runs (112 to 113 atoms): 42 to 106 s each on one H100.", "r²SCAN relaxation of an element's crystal in our DFT code (1 atoms): 9 s on 8 vCPUs (AMD EPYC).", "PBEsol relaxation of an element's crystal in our DFT code (1 atoms): 7 s on 8 vCPUs (AMD EPYC).", "RPBE relaxation of an element's crystal in our DFT code (1 atoms): 7 s on 8 vCPUs (AMD EPYC).", "searches for lower electronic states, and single points in r²SCAN, PBEsol and RPBE, in our DFT code, 3 runs (112 atoms): 730 to 1,282 s each on 16 vCPUs (AMD EPYC)."]}